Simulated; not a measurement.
{"formula": "HfAu6Zn6", "space_group": "P6/mmm", "property": "optical response and colour of a metal", "method": {"name": "r²SCAN", "program": "dft", "known_error": "In our tests on 21 metals, its reflectance near 633 nm missed the measured one by 4 percentage points in the median, but by 19 to 28 in copper, TiN and AuAl₂, and in an earlier test by 38 in VN."}, "notes": ["The spectrum is that of independent particles, without local fields or spin–orbit coupling. The free electrons' damping isn't calculated, but taken as 0.1 eV. The transitions between bands are smeared by 0.1 eV, and their lifetimes, which would smooth peaks and dips, are left out.", "A reflectance is a flat surface's at normal incidence, and the colour is that of its mirror reflection in daylight. They and ε are means over polarisations. The film is free-standing and has that mean ε, and the sunlight is AM1.5G. The sphere is far smaller than the wavelength, and a value for a range is a mean over photon energy.", "r²SCAN puts the filled d bands of Au too high, so any transitions from them begin too low, in a true metal by some tenths of an eV.", "The lowest plasmon is taken as the first energy at which ε₁ rises through zero with an ε₂ under 2, or under 5 if that zero is sharp. The strongest peak of energy loss can lie far higher. Over 8 eV ε₁ often grazes zero, so the plasmon can be many eV wide, and another zero could have counted. Its energy hasn't been tested against measurement."], "structure": {"cell": {"a": 5.178, "c": 8.999}, "sites": [["Hf", "1a", 0, 0, 0], ["Au", "2c", "1/3", "2/3", 0], ["Au", "2d", "1/3", "2/3", 0.5], ["Au", "2e", 0, 0, 0.3314], ["Zn", "6i", 0.5, 0, 0.2507]], "relaxed_in": "r²SCAN", "starting_structure": "a calculated one from the Alexandria database"}, "values": {"unscreened_plasma_energy_of_free_electrons_eV": 4.0, "least_unscreened_plasma_energy_over_polarisations_eV": 3.48, "polarisation_of_plasmon_and_onset": "along c", "lowest_plasmon_eV": 11.78, "interband_onset_eV": null, "reflectance_percent": {"450 nm": 62, "550 nm": 61, "633 nm": 62, "650 nm": 63}, "permittivity_at_633_nm": {"ε1": -4.2, "ε2": 25}, "interband_ε2": {"0.5 eV": 77, "0.75 eV": 67, "1 eV": 60, "1.25 eV": 47, "1.5 eV": 37, "2 eV": 25, "3 eV": 16, "5 eV": 5.7}, "plasmonic_quality_−ε1/ε2_at_633_nm": 0.17, "colour_CIELAB": {"L*": 82, "a*": 2, "b*": -1, "C*": 2}, "sunlight_absorbed_by_an_opaque_piece_percent": 34, "daylight_through_a_10_nm_film_percent": 17, "width_of_hyperbolic_range_eV": 0.0, "absorption_of_a_small_sphere_in_water_um2_per_um3": {"400 to 700 nm": 13, "700 to 1350 nm": 3.2}, "mean_interband_ε2_from_800_to_2500_nm": 57}, "ground_state": {"method": "r²SCAN", "program": "dft", "energy_above_hull_meV_per_atom": 19, "magnetic_order": "none"}, "notes_on_the_results": {"notes": ["The free electrons' plasma energy is 4.00 eV (3.5 across c and 4.9 along c). The plasmon is given for light polarised along c, where the crystal conducts best. That polarisation's ε₁ first rises through zero at 2.40 eV, but with an ε₂ of 11 that is too damped to count as a plasmon. The lowest zero that is sharp, or has little loss, is the plasmon at 11.78 eV.", "For light polarised along c, the ε₂ of the transitions between bands is already over 1 at 0.3 eV, the lowest energy that is looked at, so no onset is given. A clear window, in which it stays under 1 just above the plasmon, is looked for only where the plasmon lies under 5 eV.", "The absorption of a small sphere of it in water has no strong, clear peak between 0.5 and 5 eV, but rises to 93 μm² per μm³ by 5 eV. The sphere's plasmon needs ε₁ near −3.5 and a small ε₂.", "From 0.39 eV to 1.40 eV, ε₁ is negative for one polarisation and positive for another, and that is the widest of several such stretches. But to count as hyperbolic it has to be larger in size than ε₂ in both, and no such range is 0.05 eV wide. Within that stretch it comes nearest at 0.76 eV, where ε is 19 + 61i across c and −31 + 89i along c."]}, "run_times": {"this_property": ["r²SCAN single point with independent-particle optics (13 atoms, 405 k-points, 176 bands, k·p interpolation between the k-points): 3.1 min on 4 vCPUs (Intel Xeon)."]}}